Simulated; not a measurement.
{"formula": "Hf2PdAl8", "space_group": "P4/mmm", "property": "plasma frequency and Fermi velocity", "method": {"name": "r²SCAN", "program": "The DFT code and BoltzTraP2 26.3.1", "known_error": "In our tests on 28 metals, its plasma frequencies missed the measured ones by 13% in the median and were mostly too high, most of all in the magnets Fe and FeSn, at 1.7 and 2.6 times the measured."}, "notes": ["BoltzTraP2 interpolated the bands from 1768 irreducible k-points. The sums over the Fermi surface are at 300 K, without spin–orbit coupling. The plasma frequency is Drude's, unscreened. All electrons are taken to have one mean free path λ, which isn't calculated. Correlations that make electrons heavier are left out."], "structure": {"cell": {"a": 4.139, "c": 10.842}, "sites": [["Hf", "2g", 0, 0, 0.3183], ["Pd", "1a", 0, 0, 0], ["Al", "2e", 0, 0.5, 0.5], ["Al", "2h", 0.5, 0.5, 0.311], ["Al", "4i", 0, 0.5, 0.132]], "relaxed_in": "r²SCAN", "starting_structure": "a calculated one from the Alexandria database"}, "values": {"plasma_frequency_eV": 4.6, "rms_fermi_velocity_1e5_m_per_s": 6.24, "resistivity_times_mean_free_path_1e-16_ohm_m2": 15.3, "lowest_plasma_frequency_eV": 3.19, "highest_plasma_frequency_eV": 5.16, "resistivity_times_mean_free_path_along_best_axis_1e-16_ohm_m2": 12.8, "resistivity_times_mean_free_path_along_worst_axis_1e-16_ohm_m2": 25.4}, "ground_state": {"method": "r²SCAN", "program": "dft", "energy_above_hull_meV_per_atom": 44, "magnetic_order": "none"}, "notes_on_the_results": {"notes": ["The plasma frequency is 5.16 eV in the ab plane and 3.19 along c, with a root mean square of 4.60. On their own k-mesh, these sums have 0.35 states per eV and atom at the Fermi level.", "The resistivity times λ is 12.8 × 10⁻¹⁶ Ω m² in the ab plane and 25.4 along c, with a harmonic mean of 15.3."]}, "run_times": {"this_property": ["r²SCAN single point with band energies (11 atoms, 256 k-points, bands at 50 k-points): 15 s on 4 vCPUs (AMD EPYC).", "r²SCAN single point with band energies, 8 runs (11 atoms, 256 k-points): from 6 s (bands at 126 k-points) to 32 s (bands at 1,768 k-points) on 16 vCPUs (AMD EPYC), summing to 1.8 min.", "BoltzTraP2, band interpolation and Boltzmann transport, 5 runs (11 atoms): from 6 s (5 bands, 50 irreducible k-points) to 21 s (6 bands, 1,768 irreducible k-points) on 4 vCPUs (Intel Xeon), summing to 48 s.", "Together these used 33 vCPU-minutes."]}}